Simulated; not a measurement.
{"material": "amorphous Y₂O₃", "defect": "Zr in place of Y", "method": "These results are calculated by density functional theory, in the hybrid HSE06 unless a key names another functional. The film is modelled by 6 periodic cells, with no surface, which were chosen from 12 for a low energy and a wide gap. First the learned potential PET-MAD-S 1.6 quenched them from the melt at about 600 K/ps, with springs to keep hot anions from pairing. r²SCAN then aged each by keeping whichever of over 100 local disturbances lowered it, and r²SCAN+rVV10 relaxed it to zero stress. Plain r²SCAN then relaxed its atoms once more. Each site is a random Y atom of a cell. The film only relaxes about the defect, and isn't melted or annealed with it, so an impurity that was there during growth may be bonded otherwise. Our plane-wave PAW DFT code relaxed each charge at fixed volume and spin, first in r²SCAN (500 eV) from distorted starts and from the neighbouring charges' structures, and then in HSE06 (450 eV) from the best of those, at the k-point (¼, ¼, ¼), with Γ too for the band edges. Spin–orbit coupling and zero-point motion are left out. Charged cells have Kumagai and Oba's correction, and vertical levels that of Gake et al., both in our own code, with the film's dielectric constants from perturbation theory in r²SCAN, at Γ in one to three of its cells.", "known_error": "In our tests, mostly on vacancies, H and main-group guests in oxides and nitrides, a site's thermodynamic level in HSE06 moved by 0.05 eV in VASP at the same structures (root mean square), by 0.2 in a cell four times as large, and by 0.2 with 60% more starts, which moved a mean of six sites by 0.1. Most hardly moved, and a few by 1 eV or more. Those starts moved HSE06's vertical levels by 0.4 eV, and formation energies in both HSE06 and r²SCAN by 0.2, apart from two sites in Si₃N₄. Where we compared them, HSE06's gaps of such cells lay from about 1.5 eV under measured ones (SiO₂ and AlN) to about 1 over (Nb₂O₅), so whether a level near an edge is in a real film's gap isn't settled.", "check_against_measurements": "In HSE06, eleven vertical levels in amorphous oxides were 0.9 eV from measured absorption, photoemission and detrapping energies (root mean square), which misses our bar of 0.6, though an absorption also has the attraction that these leave out. The error in a change was 1.2 eV, against 2.1 for predicting none. HSE06's thermodynamic levels in two silicate glasses failed against redox potentials in melts: under 80% of pairs were in order, and changes were worse than predicting none. A melt compensates each charge and these cells don't, and the errors follow the defect's charge, by about 1 eV for each unit.", "definitions": "A level is the Fermi level at which two relaxed charges are equal in energy, whatever barrier lies between them. A vertical level keeps the atoms of its first charge, and has no attraction between electron and hole. Each method's edges are its own highest filled and lowest empty levels of the same cell with nothing added. They can be tail states, and they and the film's own traps can lie on the miscoordinated atoms that a fast quench leaves. U is the level at which a charge gains an electron less that at which it loses one. It is given only at sites where every carrier is on or beside the defect, and the spin on the Zr changes in both steps with no bond between anions made or broken, so its mean needn't be the difference of the mean levels. A carrier counts as spread if under about half of it lies in a sphere of 15 atoms' volume. So small a cell can't hold a shallow, hydrogen-like state. A state with no unpaired electron is spin-restricted. Each method has its own state of each charge, which is the lowest that it found, except that one with a spread carrier has to be 0.7 eV lower to count, and one with a carrier trapped elsewhere 0.5 eV. Charges that weren't tried can be lower, as the film itself can trap further carriers. A bond is any contact within 0.45 Å of the covalent radii's sum that no third atom bridges at over 80°. Formation energies have the Fermi level at the method's own valence edge, and exchange atoms with ω-Zr and hcp Y. They leave out what the glass itself gained, where undoing the defect shows a gain. If the Zr held all the change, its formal valence would be the charge plus 3. An atom's spin or share is that in its Voronoi cell.", "charges_tried": ["+1", "0", "−1"], "site": "3 of 6", "place_angstrom": [7.66, 2.53, 5.04], "bonds_of_the_Y_that_was_there_in_r2scan": "O at 2.09, O at 2.20, O at 2.21, O at 2.23, O at 2.28, O at 2.86 Å", "the_host_cells_atoms_by_number_of_bonds_in_r2scan": {"O": {"3": 8, "4": 50, "5": 5}, "Y": {"5": 8, "6": 29, "7": 5}}, "structure_before_relaxing_made_from_the_r2scan_host": {"lattice_angstrom": [[11.461, 0.265, 0.094], [0.265, 11.883, 0.125], [0.094, 0.125, 11.383]], "positions_angstrom": {"O1": [6.71, 1.31, 3.44], "O2": [4.58, 6.41, 10.09], "O3": [4.72, 5.18, 1.33], "O4": [3.62, 2.58, 8.12], "O5": [1.41, 2.02, 0.9], "O6": [9.84, 6.15, 3.15], "O7": [6.94, 0.76, 10.71], "O8": [3.59, 11.79, 5.67], "O9": [6.37, 10.37, 5.08], "O10": [2.15, 11.18, 8.25], "O11": [0.48, 10.54, 5.51], "O12": [2.15, 4.86, 11.24], "O13": [4.15, 1.92, 2.2], "O14": [1.6, 4.61, 2.91], "O15": [4.21, 11.12, 2.87], "O16": [2.88, 2.6, 5.21], "O17": [5.67, 2.54, 5.7], "O18": [8.7, 9.06, 3.64], "O19": [7.42, 6.36, 9.62], "O20": [11.04, 9.71, 8.73], "O21": [11.28, 8.02, 6.42], "O22": [7.31, 3.06, 0.83], "O23": [10.63, 5.05, 0.71], "O24": [3.86, 7.91, 2.62], "O25": [1.41, 9.98, 10.68], "O26": [9.98, 2.4, 0.68], "O27": [8.78, 3.75, 6.61], "O28": [8.49, 0.6, 5.7], "O29": [8.32, 6.71, 6.5], "O30": [1.1, 4.23, 8.65], "O31": [-0.27, 1.74, 9.38], "O32": [0.36, 8.18, 3.08], "O33": [2.91, 9.12, 5.62], "O34": [4.68, 5.31, 4.42], "O35": [1.42, 7.47, 0.61], "O36": [7.16, 11.08, 1.8], "O37": [1.02, 0.93, 3.74], "O38": [6.87, 3.22, 9.31], "O39": [7.2, 8.75, 0.53], "O40": [5.21, 5.1, 7.82], "O41": [10.17, 2.69, 3.69], "O42": [10.24, 11.42, 3.48], "O43": [10.7, 6.84, 9.01], "O44": [4.76, 9.11, 8.6], "O45": [5.89, 11.78, 7.91], "O46": [9.0, 0.25, 9.08], "O47": [8.81, 9.64, 6.3], "O48": [10.35, 11.24, 0.39], "O49": [10.15, 7.96, 0.41], "O50": [6.57, 7.58, 3.22], "O51": [7.8, 4.4, 3.88], "O52": [0.31, 1.78, 6.39], "O53": [4.58, 9.03, 11.45], "O54": [4.51, 3.21, 10.85], "O55": [9.44, 4.22, 9.52], "O56": [1.48, 11.01, 1.97], "O57": [2.05, 7.65, 8.48], "O58": [11.37, 4.82, 5.98], "O59": [4.24, 12.1, 10.81], "O60": [2.87, 5.96, 6.44], "O61": [7.75, 5.72, 1.06], "O62": [5.25, 7.91, 6.1], "O63": [7.92, 9.5, 9.15], "Y64": [11.04, 1.03, 2.0], "Y65": [9.46, 8.31, 7.87], "Y66": [5.46, 9.4, 2.04], "Y67": [8.03, 11.24, 3.84], "Y68": [7.23, 8.31, 5.23], "Y69": [8.01, 11.31, 7.62], "Y70": [4.81, 10.2, 6.58], "Y71": [10.77, 3.45, 7.81], "Y72": [10.59, 9.27, 4.7], "Y73": [9.08, 3.98, 2.0], "Y74": [9.42, 5.37, 5.15], "Y75": [1.3, 9.39, 7.14], "Y76": [3.5, 6.97, 0.63], "Y77": [10.61, 0.78, 5.13], "Y78": [6.14, 5.49, 2.93], "Y79": [0.55, 7.94, 10.06], "Y80": [7.42, 4.87, 7.98], "Y81": [0.34, 3.37, 10.84], "Y82": [11.73, 9.68, 1.36], "Y83": [3.05, 3.69, 1.46], "Y84": [4.22, 4.07, 6.13], "Y85": [2.85, 0.4, 1.17], "Y86": [11.43, 11.69, 9.73], "Y87": [4.18, 7.09, 7.9], "Y88": [8.35, 10.78, 11.15], "Y89": [3.31, 4.37, 9.44], "Y90": [0.86, 6.01, 7.26], "Y91": [8.53, 7.68, 1.98], "Y92": [6.23, 4.71, 11.03], "Y93": [2.33, 1.22, 7.0], "Y94": [0.31, 6.13, 2.0], "Y95": [6.3, 8.26, 10.08], "Y96": [3.45, 10.3, 9.93], "Y97": [6.14, 1.29, 1.32], "Y98": [5.28, 1.55, 9.31], "Y99": [0.92, 3.1, 4.39], "Y100": [3.65, 7.23, 4.65], "Y101": [4.55, 1.22, 4.29], "Y102": [9.39, 6.13, 10.63], "Y103": [8.68, 2.21, 10.31], "Y104": [2.3, 10.75, 4.1], "Zr105": [7.66, 2.53, 5.04]}}, "gap_in_hse06_ev": 5.29, "gap_in_r2scan_ev": 4.3, "levels": [{"charges": "+1/0", "above_valence_edge_in_hse06_ev": 4.85, "below_conduction_edge_in_hse06_ev": 0.44, "above_valence_edge_in_r2scan_ev": 3.99}, {"charges": "0/−1", "above_valence_edge_in_hse06_ev": 4.96, "below_conduction_edge_in_hse06_ev": 0.33, "above_valence_edge_in_r2scan_ev": 4.18}], "vertical_levels": [{"from_charge": "0", "to_charge": "+1", "above_valence_edge_in_hse06_ev": 3.28, "below_conduction_edge_in_hse06_ev": 2.01}, {"from_charge": "−1", "to_charge": "0", "above_valence_edge_in_hse06_ev": 3.96, "below_conduction_edge_in_hse06_ev": 1.33}], "u_by_charge_in_hse06_ev": {"0": 0.11}, "states_in_hse06": [{"charge": "+1", "unpaired_electrons": 0, "lowest_of_the_charges_tried_at_fermi_levels": "below 4.85 eV", "formation_energy_in_r2scan_ev": -2.64, "correction_included_in_hse06_ev": 0.11, "bonds_of_the_added_Zr": "O at 1.93, O at 2.06, O at 2.06, O at 2.10, O at 2.13 Å", "unpaired_electrons_tried_in_either_method": [0], "starts": {"HSE06": 1, "r²SCAN": 8}, "largest_force_ev_per_angstrom": 0.015, "relaxed_positions_of_atoms_that_moved_over_0.15_angstrom": {"O27": [8.66, 3.65, 6.5], "O28": [8.42, 0.75, 5.69], "O32": [0.22, 8.11, 3.02], "O51": [7.74, 4.24, 3.89]}}, {"charge": "0", "unpaired_electrons": 1, "carriers": "on or beside the defect", "lowest_of_the_charges_tried_at_fermi_levels": "above 4.85 eV and below 4.96 eV", "formation_energy_in_r2scan_ev": 1.35, "bonds_of_the_added_Zr": "O at 1.95, O at 2.07, O at 2.10, O at 2.16, O at 2.16 Å", "atoms_with_most_spin": [{"atom": "Zr105", "spin": 0.27}, {"atom": "Y80", "spin": 0.21, "from_the_added_atom_angstrom": 3.5, "bonds": "O at 2.18, O at 2.27, O at 2.30, O at 2.32, O at 2.58, O at 2.67 Å"}, {"atom": "Y84", "spin": 0.11, "from_the_added_atom_angstrom": 3.6, "bonds": "O at 2.16, O at 2.21, O at 2.22, O at 2.23, O at 2.38, O at 2.61 Å"}], "unpaired_electrons_tried_in_either_method": [1], "starts": {"HSE06": 1, "r²SCAN": 11}, "largest_force_ev_per_angstrom": 0.017, "relaxed_positions_of_atoms_that_moved_over_0.15_angstrom": {"O17": [5.61, 2.28, 5.77], "O27": [8.8, 3.6, 6.55], "O28": [8.4, 0.79, 5.73], "O32": [0.2, 8.14, 3.03], "O40": [5.11, 5.07, 7.97], "O41": [10.32, 2.72, 3.62], "O51": [7.77, 4.16, 3.87], "Zr105": [7.45, 2.6, 5.19]}}, {"charge": "−1", "unpaired_electrons": 0, "carriers": "on or beside the defect", "lowest_of_the_charges_tried_at_fermi_levels": "above 4.96 eV", "formation_energy_in_r2scan_ev": 5.53, "correction_included_in_hse06_ev": 0.06, "bonds_of_the_added_Zr": "O at 1.97, O at 2.05, O at 2.16, O at 2.17, O at 2.22 Å", "other_minima": [{"uncorrected_energy_over_this_in_hse06_ev": 0.04, "unpaired_electrons": 2, "carriers": "some trapped elsewhere in the film"}], "unpaired_electrons_tried_in_either_method": [0, 2], "starts": {"HSE06": 2, "r²SCAN": 13}, "largest_force_ev_per_angstrom": 0.012, "relaxed_positions_of_atoms_that_moved_over_0.15_angstrom": {"O2": [4.65, 6.58, 10.2], "O6": [9.74, 6.03, 3.14], "O9": [6.28, 10.27, 4.95], "O12": [2.1, 4.71, 11.14], "O17": [5.55, 2.19, 5.77], "O24": [3.86, 8.05, 2.7], "O27": [8.81, 3.57, 6.56], "O28": [8.37, 0.78, 5.74], "O31": [-0.08, 1.69, 9.28], "O32": [0.2, 8.14, 3.05], "O34": [4.49, 5.22, 4.25], "O40": [5.04, 5.06, 8.01], "O41": [10.36, 2.68, 3.57], "O50": [6.58, 7.43, 3.28], "O51": [7.81, 4.03, 3.78], "Y74": [9.33, 5.25, 5.12], "Y76": [3.57, 7.08, 0.73], "Y78": [6.16, 5.35, 3.0], "Y80": [7.34, 4.84, 7.84], "Y84": [4.41, 4.08, 6.1], "Y101": [4.41, 1.2, 4.22], "Zr105": [7.39, 2.63, 5.21]}}]}